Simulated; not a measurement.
{"formula": "RbNa2PdO2", "space_group": "Pnnm", "property": "band gap", "method": {"name": "HSE06, without phonons or spin–orbit coupling", "program": "dft", "known_error": "In our one test on a magnet of a 4d or 5d metal HSE06's gap was about 2 eV wider than the measured one, and in 44 magnetic insulators of 3d metals it missed by 0.7 eV on average."}, "notes": ["Whether the gap is direct is judged in the zone of the magnetic cell, which is twice as large as the crystal's primitive cell and folds its bands.", "The remaining notes are on the crystal's structure and ground state.", "r²SCAN can choose the wrong magnetic order, or give one to a crystal that really has none."], "caution": "Some of these results are doubtful; see the notes after them.", "structure": {"cell": {"a": 5.586, "b": 9.754, "c": 4.131}, "sites": [["Rb", "2a", 0, 0, 0], ["Na", "4g", 0.4423, 0.2186, 0], ["Pd", "2c", 0, 0.5, 0], ["O", "4g", 0.2178, 0.656, 0]], "relaxed_in": "r²SCAN", "starting_structure": "a calculated one from the Alexandria database"}, "values": {"band_gap_eV": 1.82, "gap_type": "indirect", "least_direct_gap_eV": 1.88, "sizes_of_the_largest_moments_within_atomic_spheres_μB": {"Pd": 0.52, "O": 0.2}}, "ground_state": {"method": "r²SCAN", "program": "dft", "energy_above_hull_meV_per_atom": 86, "band_gap_eV": 0.38, "magnetic_order": "antiferromagnetic", "kind_of_order_is_decided_in_this_method": false}, "notes_on_the_results": {"notes": ["HSE06 can hold up moments and open a false gap in a compound of a 4d or 5d metal that is really a metal, as many ruthenates and molybdates are.", "The remaining notes are on the crystal's structure and ground state.", "The magnetic order is undecided, since the lowest states are too close to rank with confidence.", "The gap depends on the order: in r²SCAN and on the same k-points, another state, with a net moment of 1.0 μB per formula unit, has a gap that is 0.18 eV narrower."]}, "run_times": {"this_property": ["HSE06 single point with band energies (24 atoms, 24 k-points, bands at 8 k-points, spin-polarised): 44 s on 16 vCPUs (AMD EPYC)."]}}